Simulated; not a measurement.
{"formula": "CrFeIr2", "space_group": "P4/mmm", "property": "magnetic ground state among collinear orders", "method": {"name": "r²SCAN", "program": "dft", "known_error": "On metals of V to Ni other than oxides and halides in our tests, it told rightly whether a magnet has a net moment or is an antiferromagnet in 82 of 96, made strong magnets' net moments 14% too large on average, and gave moments to 13 of 22 that have no magnetic order. Its competing phases and elements may have used any of our builds. Put on one zero, their energies agreed within 0.13 meV per atom in nine of ten, but about one magnetic run in fifty ended in another state."}, "notes": ["The moments are spins alone, and a site's is that within a sphere whose radius is about 0.4 of its atom's shortest bond.", "The values with spin–orbit coupling rest on a further run, with no atom moved and the spins started along c. All the others leave it out.", "Plain r²SCAN's moments in the antiferromagnetic metals that we tested were about right where the measured ones are large, but 1 to 2 μB too high where those are about 2 μB or less. Plain r²SCAN also gives moments, small or large, to many metals that have no magnetic order."], "caution": "Some of these results are doubtful; see the notes after them.", "values": {"magnetic_order": "antiferromagnetic", "kind_of_order_is_decided_in_this_method": true, "net_moment_μB_per_formula_unit": 0.0, "site_moments_μB": {"Cr": [2.67, -2.67], "Fe": [3.11, -3.11]}, "with_spin_orbit": {"sizes_of_spin_moments_μB": {"Cr": 2.67, "Fe": 3.08}}, "without_it_on_the_same_k_points": {"sizes_of_spin_moments_μB": {"Cr": 2.68, "Fe": 3.1}}, "list_of_orders": [{"order": "the ground state's order (spins opposed in all of the Cr–Cr pairs at 2.77 Å, all of the Fe–Fe pairs at 2.77 Å and none of the Cr–Fe pairs at 3.55 Å)", "energy_meV_per_magnetic_atom": -191}, {"order": "spins opposed in all of the Cr–Cr pairs at 2.77 Å, all of the Fe–Fe pairs at 2.77 Å and half of the Cr–Fe pairs at 3.55 Å", "energy_meV_per_magnetic_atom": -102}, {"order": "spins opposed in all of the Cr–Cr pairs at 2.77 Å, none of the Fe–Fe pairs at 2.77 Å and half of the Cr–Fe pairs at 3.55 Å", "energy_meV_per_magnetic_atom": -67}, {"order": "Cr opposed to Fe (spins opposed in none of the Cr–Cr pairs at 2.77 Å, none of the Fe–Fe pairs at 2.77 Å and all of the Cr–Fe pairs at 3.55 Å)", "energy_meV_per_magnetic_atom": 0}]}, "structure": {"cell": {"a": 2.73, "c": 7.193}, "sites": [["Cr", "1a", 0, 0, 0], ["Fe", "1b", 0, 0, 0.5], ["Ir", "2h", 0.5, 0.5, 0.2575]], "relaxed_in": "r²SCAN", "starting_structure": "a calculated one from the Alexandria database"}, "ground_state": {"method": "r²SCAN", "program": "dft", "energy_above_hull_meV_per_atom": 0}, "notes_on_the_results": {"notes": ["By their coarse meshes of k-points, the list's energies can be several meV off.", "Spins are opposed in all of the Cr–Cr pairs at 2.73 Å and in all of the Fe–Fe pairs at 2.73 Å. The spins form alternating (110) layers, 1.9 Å apart.", "This is the lowest state found from 13 collinear starts. The list's distances and energies, per Cr or Fe atom, are from rougher runs with fewer k-points, on the structure relaxed from parallel spins. With the two compared states relaxed and with the full k-points, this state lies 220 meV per Cr or Fe atom below the state that parallel spins led to. Some spins of a parallel start turned over by themselves, so there is no relaxed parallel state to compare with. The list leaves out further states, from −37 up."]}}